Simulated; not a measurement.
{"formula": "BaZn2Ge2", "space_group": "P4/nmm", "property": "Bader charges", "method": {"name": "r²SCAN, with Bader's analysis of the density", "program": "our DFT code", "known_error": "In our tests on over 100 crystals, our DFT code's and VASP's mean charges of an element differed by 0.01 e in the median, and by about 0.3 e at most, in perchlorates, where our DFT code's match a calculation with all the electrons."}, "notes": ["Sites are numbered by element in the order of the structure's list, and are given only where an element's atoms differ by 0.05 e or more.", "A Bader charge is not an oxidation state: in a salt it's usually smaller, and in an alloy it also counts how the atoms share the space.", "Our own script averages the atoms' charges, and gives any maximum of the density on a bond between two like atoms of a non-metal or metalloid to those atoms.", "Electrons between the atoms, as in an electride, count as an atom's unless the density has a maximum there."], "caution": "The crystal's structure or ground state is in some doubt; see the notes after the results.", "values": {"mean_charges_e": {"Ba": 1.24, "Zn": 0.1, "Ge": -0.71}, "charges_of_unlike_sites_e": {"Zn1": 0.14, "Zn2": 0.05, "Ge1": -0.53, "Ge2": -0.89}, "mean_basin_volumes_Å3": {"Ba": 25.4, "Zn": 16.8, "Ge": 24.4}}, "structure": {"origin_choice": 2, "cell": {"a": 4.499, "c": 10.66}, "sites": [["Ba", "2c", 0.25, 0.25, 0.2467], ["Zn", "2a", 0.75, 0.25, 0], ["Zn", "2c", 0.25, 0.25, 0.6291], ["Ge", "2b", 0.75, 0.25, 0.5], ["Ge", "2c", 0.25, 0.25, 0.8707]], "relaxed_in": "r²SCAN", "starting_structure": "a calculated one from the Alexandria database"}, "ground_state": {"method": "r²SCAN", "program": "our DFT code", "energy_above_hull_meV_per_atom": 9, "magnetic_order": "none"}, "notes_on_the_results": {"notes": ["The remaining notes are on the crystal's structure and ground state.", "The crystal lies 9 meV per atom above another structure of this formula, one from the Materials Project in space group I4/mmm."]}, "run_times": {"this_property": ["Our DFT code, r²SCAN single point with Bader charges (10 atoms, 384 k-points): 22 s on 4 vCPUs (AMD EPYC)."]}}